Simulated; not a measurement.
{"property": "capture of carriers at a defect's level", "host": "monoclinic HfO₂", "formula": "HfO2", "space_group": "P2_1/c", "defect": "C on a site of O next to C on a site of O", "symbol": "C_O–C_O", "level": "(-2/-3)", "lies_on": "site 1 of O's 2 kinds (4 Hf at a mean 2.20 Å in the crystal) and site 1 of O's 2 kinds (4 Hf at a mean 2.20 Å in the crystal)", "method": "Every value is calculated by DFT, and not measured, in our plane-wave PAW DFT code. Each is under its method's name: the screened hybrid HSE06; DD-r²SCAN, which is r²SCAN with a share of 1/ε∞ = 0.22 of unscreened exact exchange; the middle-range hybrid HISS; or plain r²SCAN, whose gap is too narrow. The cell has 144 sites, on r²SCAN's lattice, with one mean-value k-point and smooth cutoffs centred on 510 eV (HSE06 and HISS) and 540 eV (DD-r²SCAN and r²SCAN). Each charge's start came from a search of many sites, shapes and spins in r²SCAN and HSE06, on an earlier build. HSE06 relaxed those starts. To find two states that a downhill path joins, one charge's structure is then given the other charge and relaxed. Each method relaxed both states at those spins, and followed each along the line through the minima, with closed shells kept unpolarised. Lower electronic states were searched for at both minima's structures, and not at the other points. The points take a looser SCF tolerance than the default, which moved a test's energy by under 0.2 meV. Where the carrier leaves its orbital on the defect, the difference of the two curves is extended as a straight line. Levels have Kumagai and Oba's correction (Phys. Rev. B 89, 195205), and count from that method's own band edges. The ions beyond the cell are added, as a second vibration that a point charge displaces, to the relaxation energies, Huang–Rhys factors, light, barriers and cross-sections. Cross-sections follow Alkauskas, Yan and Van de Walle (Phys. Rev. B 90, 075202), on each method's anharmonic curves. All take HSE06's electron–phonon coupling with the bands within 26 meV of the edge, uncorrected for the cell's charge, and a point charge's Sommerfeld factor at HSE06's harmonic mean mass. That analysis is by our own code. There is no spin–orbit coupling, dispersion term, vibrational entropy or narrowing of the gap by vibrations.", "lab_check": {"result": "This kind missed most of the marks that were set before it was compared with measurements. Only its levels passed. The figures are HSE06's, mostly for Si, Ge and GaN, and no gate oxide or silicon nitride was checked.", "levels": "Passed in HSE06 and DD-r²SCAN, and missed in the other two. 55 of 57 were found, and missed by 0.13 eV on average (10% of the gap), and by up to 0.67. DD-r²SCAN's missed by 0.13, HISS's by 0.18 and r²SCAN's by 0.28. Differences within a host missed by 0.14 eV, which is 90% of their mean size, though those over 0.2 eV had the right sign in 93% of pairs. The only three in oxides (Ga₂O₃ and ZnO) were all about 0.4 eV too shallow (34 to 71% of their depth). HSE06's gaps of GaN and AlN are 8% too narrow, and the other hybrids' 5 to 16% too wide. Oxides' gaps may be further off.", "relaxation_energies": "Missed. 20 were too large by 0.17 eV on average (53% of the measured mean), as an offset and not a factor, and the other hybrids' were larger still. In GaN about 0.07 eV of that comes from how the measured ones are defined. Changes within a host were good to 28%, and those over 0.1 eV had the right sign in 96% of pairs. Ten phonon energies were 37% too low, largely as they leave out the ions beyond the cell.", "light": "Missed. All 16 energies were too low, by 0.45 eV on average (17%; DD-r²SCAN's missed by 12% and HISS's by 11%) and by up to 1.3 in ZnO, though changes over 0.2 eV within a host all had the right sign. Ten widths in GaN were within 11% on average, but their order was unreliable.", "cross_sections": "Missed badly. 30 of 44 got a value. The 16 that release under three times their relaxation energy were off by a median factor of 10, and by up to 10⁵. The other 14 were off by a median factor of about 6,000, and by up to 10¹⁰ or more, nearly all too low, as were all 7 at attractive centres.", "barriers": "Missed. The cross-sections' own had a value for only 11, which missed by 0.02 eV on average, or as much as their size. Of the 16 classical barriers on the curves, 8 were under 0.1 eV, and the rest were 0.12 to 2.3 eV. So a high barrier or a small cross-section here doesn't show that the real capture is slow."}, "known_error": "A random sample, of 69 levels of 25 defects, was repeated in HSE06 in a cell about twice as large, at one k-point. In gaps over 2 eV the levels moved by 0.3% of the gap on average, the relaxation energies by 1.5% of their mean and the barriers by 5% of theirs. In narrower gaps those were 1.3%, 7% and 27%, the last mostly in a few cases. Cross-sections typically moved under twofold, but at worst by over 10⁵ (in Ge). By the later, fuller set of those repeats, about one in nine distances between the minima, and one in seven Huang–Rhys factors, moved by 10% or more. Searching 26 crossings in all coordinates changed their barriers by about 20% of their mean, and lowered 5 by over 0.1 eV. In a small cell, VASP's HSE06 repeated 172 sums of the two relaxation energies to 0.3% of their mean in the wider gaps, and to 0.5% in the narrower. In one more it ended in another electronic state, and was 55% higher. A barrier that rests on an extended curve is rough. Searching 61 defects again, with three times the random moves, found a lower state at 7 of their 183 stable charges (4%).", "definitions": "Q is the mass-weighted distance along the straight line from the higher charge's minimum (x = 0) to the lower's (x = 1). A charge's relaxation energy is its energy at the other's structure above its own minimum. Its phonon energy is from the cell's curvature along Q about that minimum, and its Huang–Rhys factor counts the phonons in its relaxation. A barrier on the curves is the least classical energy at which the two states meet, with the carrier at its band's edge. Tunnelling or a crossing off the line can make a real activation energy far lower, and a repulsive centre's field adds to it. Marcus's is (released − λ)²/4λ, for the mean relaxation energy λ, where the two are within twofold. A capture is inverted if it releases more than the final charge's relaxation energy. Light's energies are vertical ones, between the level and that band's edge. They're given where they lie in the gap and both charges keep the carrier on the defect, and don't show that it glows. A width is at half height, for a Gaussian. It takes one vibration along the line for all those in the cell, and so is narrower than they would give wherever soft and stiff ones both take part. A cross-section is for direct capture by many phonons alone, into one final structure, and is the coefficient over √(3kT/m), with the density-of-states mass. It leaves out capture through excited or hydrogen-like states, other vibrations, Auger capture and light, so a real one can be far larger. The carrier is taken to be in its band, though many oxides trap holes by themselves. A host's atom between the sites, with an empty site beside it, has sometimes just swung aside by about 1 Å, with its bonds whole. A small v is a vacancy.", "notes_with_values_in_HSE06_unless_they_name_another_method": ["In this host HSE06 traps a hole with no defect, about 0.11 eV from its band's edge. So a defect binds one only by as much as its level is deeper than that.", "Some of these results are doubtful; see the notes after them."], "band_gap_eV": {"HSE06": 5.72, "DD-r²SCAN": 6.58, "HISS": 6.58, "r²SCAN": 4.59}, "level_above_valence_band_eV": {"HSE06": 4.86, "DD-r²SCAN": 5.23, "HISS": 5.54, "r²SCAN": 3.93}, "distance_between_the_minima_u½Å": {"HSE06": 6.16, "DD-r²SCAN": 5.97, "HISS": 5.93, "r²SCAN": 6.26}, "longest_move_of_an_atom_Å": {"HSE06": 0.4, "DD-r²SCAN": 0.4, "HISS": 0.4, "r²SCAN": 0.41}, "part_of_each_relaxation_energy_from_ions_beyond_the_cell_eV": 0.28, "states": [{"charge": -2, "net_spin_μB": 0, "structure_in_HSE06": "One C lies 0.44 Å from a 4-fold site of O, with 1 C at 1.71 Å, 4 Hf at 2.14 to 2.31 Å and 1 O at 2.67 Å. One C lies 0.44 Å from a 4-fold site of O, with 1 C at 1.71 Å, 4 Hf at 2.14 to 2.31 Å and 1 O at 2.67 Å. Those two atoms are 1.71 Å apart.", "relaxation_energy_eV": {"HSE06": 1.99, "DD-r²SCAN": 2.0, "HISS": 2.14, "r²SCAN": 1.8}, "phonon_energy_meV": {"HSE06": 28, "DD-r²SCAN": 28, "HISS": 30, "r²SCAN": 26}, "Huang_Rhys_factor": {"HSE06": 65.0, "DD-r²SCAN": 64.0, "HISS": 65.0, "r²SCAN": 62.0}}, {"charge": -3, "net_spin_μB": 1, "structure_in_HSE06": "One C lies on a 4-fold site of O, with 4 Hf at 2.13 to 2.21 Å, 1 C at 2.50 Å and 2 O at 2.66 to 2.76 Å. One C lies on a 4-fold site of O, with 4 Hf at 2.13 to 2.21 Å, 1 C at 2.50 Å and 2 O at 2.66 to 2.76 Å. Those two atoms are 2.50 Å apart.", "relaxation_is_a_rough_one_from_an_extended_curve_in": "HSE06, HISS and r²SCAN", "relaxation_energy_eV": {"HSE06": 1.92, "DD-r²SCAN": 1.66, "HISS": 2.12, "r²SCAN": 1.88}, "phonon_energy_meV": {"HSE06": 23, "DD-r²SCAN": 24, "HISS": 25, "r²SCAN": 22}, "Huang_Rhys_factor": {"HSE06": 76.0, "DD-r²SCAN": 61.0, "HISS": 78.0, "r²SCAN": 75.0}}], "electron_capture": {"reaction": "C_O–C_O(-2) + e⁻ → C_O–C_O(-3)", "centre": "repulsive", "energy_released_eV": {"HSE06": 0.86, "DD-r²SCAN": 1.35, "HISS": 1.03, "r²SCAN": 0.66}, "barrier_rests_on_an_extended_curve_in": "HSE06, DD-r²SCAN, HISS and r²SCAN", "barrier_on_the_curves_eV": {"DD-r²SCAN": 0.05}, "Marcus's_barrier_eV": {"HSE06": 0.15, "DD-r²SCAN": 0.03, "HISS": 0.14, "r²SCAN": 0.19}, "absorbed_light_that_frees_the_carrier_eV": {"HSE06": 2.84, "DD-r²SCAN": 3.36, "HISS": 3.17, "r²SCAN": 2.46}, "doubts_on_the_cross_section": "The coupling along the line is very weak, as it is where symmetry forbids it, so other vibrations, or a band just past the edge, may carry the capture.", "direct_multiphonon_cross_section_at_300_K_cm²": {"HSE06": "under 1e-24", "DD-r²SCAN": 2.1e-23, "HISS": "under 1e-24", "r²SCAN": "under 1e-24"}, "in_HSE06": {"coupling_eV_per_u½Å": 0.0001, "coupling_taken_at": "C_O–C_O(-3)", "Sommerfeld_factor_at_300_K": 0.00016}}, "hole_capture": {"reaction": "C_O–C_O(-3) + h⁺ → C_O–C_O(-2)", "centre": "attractive", "energy_released_eV": {"HSE06": 4.86, "DD-r²SCAN": 5.23, "HISS": 5.54, "r²SCAN": 3.93}, "barrier_on_the_curves_eV": {"HSE06": "not found, as too few points count", "DD-r²SCAN": "not found, as too few points count", "HISS": "not found, as too few points count"}, "Marcus's_barrier_eV": {"HSE06": 1.08, "DD-r²SCAN": 1.57, "HISS": 1.37, "r²SCAN": 0.59}, "emitted_light_eV": {"HSE06": 2.88, "DD-r²SCAN": 3.22, "HISS": 3.4, "r²SCAN": 2.12}, "its_width_at_0_K_eV": {"HSE06": 0.49, "DD-r²SCAN": 0.49, "HISS": 0.51, "r²SCAN": 0.46}, "doubts_on_the_cross_section": "The coupling along the line is very weak, as it is where symmetry forbids it, so other vibrations, or a band just past the edge, may carry the capture. An attractive centre often captures much faster through its hydrogen-like states.", "direct_multiphonon_cross_section_at_300_K_cm²": {"r²SCAN": "under 1e-24"}, "in_HSE06": {"coupling_eV_per_u½Å": 0.0, "coupling_taken_at": "C_O–C_O(-3)", "Sommerfeld_factor_at_300_K": 45.0}}, "agreement_between_methods": {"the_level_lies": {"in the gap's upper half": "HSE06, DD-r²SCAN, HISS and r²SCAN"}, "the_electron's_capture_is": {"not inverted": "HSE06, DD-r²SCAN, HISS and r²SCAN"}, "the_hole's_capture_is": {"inverted": "HSE06, DD-r²SCAN, HISS and r²SCAN"}, "range_of_λ_among_the_hybrids_as_percent_of_its_mean": 15}, "atoms_in_HSE06": {"orbital_that_takes_the_carrier": "By Löwdin's projections at x = 0.5 and one k-point, which can make like atoms differ, it has 18% on C2 (mostly p), 18% on C1 (mostly p), 10% on Hf5 (mostly d), 10% on Hf6 (mostly d), 8% on Hf3 (mostly d) and 8% on Hf4 (mostly d), and 2% on the half of the atoms that is furthest from the defect.", "bonds_and_near_distances_that_change_most_Å_from_-2_to_-3": ["C1–C2 1.707 → 2.504", "Hf6–C2 2.311 → 2.142", "Hf5–C1 2.309 → 2.142", "Hf4–C1 2.300 → 2.142", "Hf3–C2 2.299 → 2.142", "Hf5–O5 2.378 → 2.295"], "columns": "atom | place at x = 0, in Å from the defect's middle | move to x = 1, in Å | moments at x = 0 and 1, in μB | Bader charges likewise", "nearest_atoms": ["C1 | 0.20 -0.83 0.02 | 0.08 -0.39 0.07 | 0.00 0.26 | -1.56 -1.77", "C2 | -0.20 0.83 -0.02 | -0.08 0.39 -0.07 | 0.00 0.26 | -1.56 -1.77", "Hf1 | -0.97 -0.24 -1.71 | 0.10 0.00 0.18 | 0.00 0.07 | 2.56 2.53", "Hf2 | 0.97 0.24 1.71 | -0.10 0.00 -0.18 | 0.00 0.07 | 2.56 2.53", "Hf3 | 1.31 2.23 -1.04 | -0.01 0.07 -0.02 | 0.00 0.05 | 2.66 2.62", "Hf4 | -1.31 -2.23 1.04 | 0.01 -0.06 0.02 | 0.00 0.05 | 2.66 2.62", "Hf5 | 1.26 -2.59 -1.03 | 0.02 -0.12 -0.04 | 0.00 0.06 | 2.67 2.63", "Hf6 | -1.26 2.59 1.03 | -0.02 0.12 0.04 | 0.00 0.06 | 2.67 2.63", "O1 | 2.16 1.71 0.87 | 0.03 -0.05 -0.08 | 0.00 0.00 | -1.36 -1.36", "O2 | -2.16 -1.71 -0.87 | -0.03 0.05 0.08 | 0.00 0.00 | -1.36 -1.36", "O3 | 0.66 -1.35 -2.67 | 0.05 0.00 0.03 | 0.00 0.00 | -1.41 -1.41", "O4 | -0.66 1.35 2.67 | -0.05 0.00 -0.03 | 0.00 0.00 | -1.41 -1.41", "O5 | 0.15 -3.83 -2.73 | 0.01 -0.01 0.00 | 0.00 0.00 | -1.41 -1.42"]}, "curves_in_HSE06": {"columns": "x | Q in u½Å | the cell's energy in eV above its own minimum, of C_O–C_O(-2) | of C_O–C_O(-3). Brackets mark a point that the curve leaves out, as one charge's electrons are changing their state there or before it, and a dash one that wasn't obtained.", "points": ["-0.61 | -3.75 | 2.684 | –", "-0.49 | -3.03 | 1.467 | –", "-0.36 | -2.20 | 0.642 | –", "-0.24 | -1.50 | 0.258 | (1.553)", "0.00 | 0.00 | 0.000 | (1.187)", "0.25 | 1.54 | 0.166 | (0.867)", "0.50 | 3.08 | 0.549 | 0.478", "0.75 | 4.62 | 1.066 | 0.136", "1.00 | 6.16 | 1.702 | 0.000", "1.26 | 7.77 | 2.503 | 0.166", "1.49 | 9.20 | 3.340 | 0.608", "1.74 | 10.73 | (4.390) | 1.404", "2.00 | 12.34 | – | 2.606"]}, "host_crystal": {"primitive_cell_Å": ["5.1136 0.0000 -0.0068", "0.0000 5.1816 0.0000", "-0.8647 0.0000 5.2237"], "supercell_matrix": [[-1, 2, -1], [1, 2, 1], [2, -1, -1]], "nearest_image_Å": 12.4, "means_over_directions_in_r²SCAN": {"optical_permittivity": 4.55, "static_permittivity": 17.6, "mean_longitudinal_optical_phonon_meV": 83}, "masses_of_one_band_and_valley_in_HSE06": {"electron": {"density_of_states": 1.6, "harmonic_mean": 1.3}, "hole": {"density_of_states": 3.1, "harmonic_mean": 2.7}}}, "notes_on_the_results": {"notes_with_values_in_HSE06_unless_they_name_another_method": ["This C_O–C_O(-2) lies 0.76 eV above the lowest that was found at that charge, which lies on site 1 of O's 2 kinds (4 Hf at a mean 2.20 Å in the crystal) and site 2 of O's 2 kinds (3 Hf at a mean 2.08 Å in the crystal). The level between the two charges' lowest states, which needs a change of site, is at 5.63 eV from the valence band's edge.", "At the other charge's structure C_O–C_O(-2) has a lower electronic state than the one whose values are given: by 0.10 eV in DD-r²SCAN (net spin 0 μB), 0.08 eV in HISS (net spin 0 μB) and 0.07 eV in r²SCAN (net spin 0 μB).", "C_O–C_O(-3) is never the lowest charge (a negative U), by at least 0.83 eV: -2 and -4 are equal at 4.80 eV from the valence band's edge, though their lowest states and its own aren't all on one kind of site.", "In the search for starts this pair at -3 lay above its separated parts at every Fermi level, so there it isn't bound, and would last only while they can't move.", "In HSE06, DD-r²SCAN, HISS and r²SCAN the curves leave out one or more points at or between the minima, from where the energy or slope breaks from their trend, so barriers beyond that are less sure."]}, "run_times": ["HSE06 relaxation and search for lower electronic states in our DFT code, 4 runs (144 atoms): 29 to 58 s each on one H100.", "HSE06 in our DFT code: both charges' relaxations, the points of both curves, and the searches for lower electronic states (144 atoms): 315 s on one H100.", "HSE06 relaxation of the perfect supercell, and band edges in the primitive cell, in our DFT code (144 atoms): 19 s on one H200.", "HSE06 electron–phonon couplings with the band edges in our DFT code (144 atoms): 159 s on one H100.", "DD-r²SCAN in our DFT code: both charges' relaxations, the points of both curves, and the searches for lower electronic states (144 atoms): 371 s on one H100.", "DD-r²SCAN relaxation of the perfect supercell, and band edges in the primitive cell, in our DFT code (144 atoms): 17 s on one H200.", "HISS in our DFT code: both charges' relaxations, the points of both curves, and the searches for lower electronic states (144 atoms): 383 s on one H100.", "HISS relaxation of the perfect supercell, and band edges in the primitive cell, in our DFT code (144 atoms): 49 s on one H200.", "r²SCAN in our DFT code: both charges' relaxations, the points of both curves, and the searches for lower electronic states (144 atoms): 1,491 s on 32 vCPUs (AMD EPYC 9755).", "r²SCAN relaxation of the perfect supercell, and band edges in the primitive cell, in our DFT code (144 atoms): 20 s on 32 vCPUs (AMD EPYC)."]}